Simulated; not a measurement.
{"formula": "Sr2CaCu2O4Cl2", "space_group": "I4/mmm", "property": "magnetic ordering temperature, exchange couplings and magnons", "method": {"name": "r²SCAN linear response, with a classical Monte Carlo", "program": "The DFT code and UppASD 6.0.2"}, "notes": ["The spins are turned slightly, with all the electrons free to relax, and the energy is mapped on E = −Σ J e·e over pairs of unit vectors, so a positive J favours parallel spins.", "The response leaves out the U with which the crystal was relaxed.", "The Curie–Weiss temperature is much rougher than an ordering temperature, and can have the wrong sign where couplings compete.", "A coupling's neighbours are the number of such pairs that an atom of its first site has, on average.", "With the same couplings, quantum spins S would have mean-field and Curie–Weiss temperatures (S + 1)/S times as large as these classical ones.", "The remaining notes are on the crystal's structure and ground state.", "In our tests on ten oxides and oxychlorides of divalent Cu, the gap in r²SCAN with a U missed measured ones by 0.4 eV on average, and was from 1.0 too narrow to 0.4 too wide.", "r²SCAN+U can choose the wrong magnetic order, or give one to a crystal that really has none."], "caution": "Some of these results are doubtful; see the notes after them.", "values": {"neel_temperature_K": 242, "mean_field_temperature_K": 419, "curie_weiss_temperature_K": -327, "model_keeps_the_order": true, "magnon_bandwidth_meV": 506, "fastest_magnon_speed_km_per_s": 160, "mean_spins_with_what_they_induce_μB": {"Cu": 0.61}, "chief_couplings": [{"pair": "Cu–Cu", "distance_Å": 2.99, "neighbours": 1, "spins": "opposed", "J_meV": -1.7}, {"pair": "Cu–Cu", "distance_Å": 3.91, "neighbours": 4, "spins": "opposed", "J_meV": -20.7}, {"pair": "Cu–Cu", "distance_Å": 4.93, "neighbours": 4, "spins": "parallel", "J_meV": 0.38}, {"pair": "Cu–Cu", "distance_Å": 5.53, "neighbours": 4, "spins": "parallel", "J_meV": 7.2}, {"pair": "Cu–Cu", "distance_Å": 7.82, "neighbours": 4, "spins": "parallel", "J_meV": -5.4}, {"pair": "Cu–Cu", "distance_Å": 8.74, "neighbours": 8, "spins": "opposed", "J_meV": -1.6}, {"pair": "Cu–Cu", "distance_Å": 11.06, "neighbours": 4, "spins": "parallel", "J_meV": 1.8}, {"pair": "Cu–Cu", "distance_Å": 11.45, "neighbours": 4, "spins": "opposed", "J_meV": -0.04}, {"pair": "Cu–Cu", "distance_Å": 11.45, "neighbours": 8, "spins": "half opposed", "J_meV": 0.0}]}, "structure": {"cell": {"a": 3.911, "c": 22.22}, "sites": [["Sr", "4e", 0, 0, 0.1468], ["Ca", "2a", 0, 0, 0], ["Cu", "4e", 0, 0, 0.4326], ["O", "8g", 0, 0.5, 0.0703], ["Cl", "4e", 0, 0, 0.2993]], "relaxed_in": "r²SCAN+U (U = 3 eV on Cu)", "starting_structure": "a calculated one from the Open Quantum Materials Database"}, "ground_state": {"method": "r²SCAN+U", "program": "dft", "energy_above_hull_meV_per_atom": 7, "magnetic_order": "antiferromagnetic"}, "notes_on_the_results": {"notes": ["In this calculation it is an insulator.", "All of one atom's couplings add up to: Cu +108 meV. In such a sum each counts as positive where it favours this order. The model fades them out between 7 and 14 Å, and each sum is of the faded ones, though the chief couplings are given whole. In the model, parallel spins lie 96 meV per spin above this order, with the structure held.", "In the model this order is stable against every small turn, so no spiral, canting or other order lies lower.", "In one direction its order has next to no stiffness, since its layers or chains are hardly coupled or since couplings cancel, and a lone layer or chain of such spins never quite orders. So the Monte Carlo's figure is only an estimate: the temperature at which the order spreads across the finite sample that was simulated, or across one of its layers. Whether and where the real crystal orders would depend on its anisotropy and on quantum fluctuations, which are left out.", "The magnons are from linear spin-wave theory without anisotropy. The long waves' speed in the slowest direction couldn't be settled.", "The response is on a k-mesh of 100 points, with a smearing of 0.05 eV.", "On Cu, r²SCAN's magnons are probably too high, as Sr₂CuO₂Cl₂'s are by nearly half."]}, "run_times": {"this_property": ["r²SCAN single point (22 atoms, 48 k-points, spin-polarised, light settings): 39 s on 4 vCPUs (Intel Xeon).", "r²SCAN single point with exchange couplings (22 atoms, 100 k-points, spin-polarised): 3.8 min on 16 vCPUs (Intel Xeon).", "UppASD, classical Heisenberg Monte Carlo temperature scan with the model's ground state and spin waves (4 spins and 274 couplings per cell, supercells of some thousands of spins): 3.0 min on 2 vCPUs (AMD EPYC).", "Together these used 69 vCPU-minutes."]}}